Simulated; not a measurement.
{"formula": "Ca2PuO6", "space_group": "Pnnm", "property": "band gap", "method": {"name": "HSE06, without phonons or spin–orbit coupling", "program": "dft", "known_error": "In our three tests on gaps that end in an empty f level, HSE06 without spin–orbit coupling lay 0 to 1.1 eV above the measured optical gap."}, "notes": ["Whether the gap is direct is judged in the zone of the magnetic cell, which is twice as large as the crystal's primitive cell and folds its bands.", "HSE06 with spin–orbit coupling isn't set up here for magnets.", "Spin–orbit coupling, which is left out, splits a partly filled f shell, and may change this gap markedly.", "The remaining notes are on the crystal's structure and ground state.", "A partly filled 5f shell has several states in r²SCAN, and a calculation can end in one that is up to 0.1 eV per atom above the lowest, with another gap and another ranking of the magnetic orders.", "r²SCAN puts the filled 5f levels of plutonium too high and the empty ones too low, so the real gap may be much wider than r²SCAN's, as it was by 1.5 to 2 eV in our tests of three dioxides.", "The ground state's band edges weren't searched for again with spin–orbit coupling, so its gap with that may be too wide. The ground state's two gaps alone don't show whether spin–orbit coupling has inverted the bands.", "r²SCAN can choose the wrong magnetic order, or give one to a crystal that really has none."], "caution": "Some of these results are doubtful; see the notes after them.", "structure": {"cell": {"a": 5.543, "b": 5.785, "c": 9.101}, "sites": [["Ca", "4e", 0, 0, 0.2036], ["Pu", "2c", 0, 0.5, 0], ["O", "4g", 0.1738, 0.2112, 0], ["O", "8h", 0.1969, 0.6496, 0.1522]], "relaxed_in": "r²SCAN", "starting_structure": "a calculated one from the Alexandria database"}, "values": {"band_gap_eV": 2.43, "gap_type": "direct", "least_direct_gap_eV": 2.43, "band_gap_with_spin_orbit_eV": null}, "ground_state": {"method": "r²SCAN", "program": "dft", "energy_above_hull_meV_per_atom": 145, "band_gap_eV": 0.68, "band_gap_with_spin_orbit_eV": 0.46, "magnetic_order": "antiferromagnetic", "kind_of_order_is_decided_in_this_method": false}, "notes_on_the_results": {"notes": ["HSE06 loses the moments that r²SCAN has, so its result is for a state without any.", "The remaining notes are on the crystal's structure and ground state.", "The ground state's moments on plutonium are the spins alone, without the orbital moments that spin–orbit coupling brings. The real moments on plutonium, and their order, may be quite different, or they may vanish.", "The magnetic order is undecided, since the lowest states are too close to rank with confidence.", "The gap depends on the order: in r²SCAN and on the same k-points, another state, with no net moment, has a gap that is 0.10 eV narrower."]}, "run_times": {"this_property": ["HSE06 single point with band energies (36 atoms, 3×3×3 k-mesh, bands at 7 k-points, spin-polarised): 16 min on 32 vCPUs (Intel Xeon).", "PBEsol+U single point (36 atoms, 4 k-points, spin-polarised): 71 s on 4 vCPUs (Intel Xeon).", "HSE06 single point (36 atoms, 3×3×3 k-mesh, spin-polarised): 9.2 min on 32 vCPUs (Intel Xeon).", "Together these used 13 vCPU-hours."]}}